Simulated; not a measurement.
{"series": "Mg in the voids of amorphous equal alloys of Ta", "what_changes": "the other metal", "about": "These values are gathered from the members' own records, and the series may have further members that aren't given here. A pair of members is compared in the methods that have both. The methods disagree on it if two put it in opposite orders, each by more than any stated margin, and it's otherwise too close to tell if one is within that margin. Signs are counted likewise. A percentage is null where the mean size is within the margin. Agreement between methods doesn't show that they're right.", "quantities": [{"quantity": "the mean solution energy of an extra atom that was put into a void, against its element, in eV", "methods_and_checks": ["Plane-wave PAW DFT, on paths that a learned potential proposed, in cells of 100 to 120 atoms that learned potentials quenched. The other methods are single points on them, and PBEsol's and RPBE's are scaled to their own volumes. This missed its check. In 16 scored cases in glasses of metals alone, the main method's mean barrier was on average 48% from the measured activation energy of diffusion (Hahn et al., 1987; Dörner and Mehrer, 1991; Sharma et al., 1994; Faupel et al., 2003; Rigoni et al., 2024), and too low in all, where our mark was 20%. So these single hops' barriers and rates shouldn't be taken for those of long-range diffusion. Changes between guests in one glass were off by a mean of 0.18 eV, or 65% of their measured size, and 8 of the 8 over 0.3 eV had the right sign. Ag's mean barrier in CuZr was 32% over a doubtful measurement that we had set aside beforehand. No solution energy was checked. Sites differ, so in nitrides and carbides a case's mean solution energy has a standard error of about 0.24 eV (34% of its typical size), and its mean barrier one of 0.23 eV (18%). In other hosts those are 0.16 eV (26%) and 0.18 eV (16%)."]}, {"quantity": "the mean barrier of the lowest single hop that was found from where it came to rest, in eV", "methods_and_checks": ["Plane-wave PAW DFT, on paths that a learned potential proposed, in cells of 100 to 120 atoms that learned potentials quenched. The other methods are single points on them, and PBEsol's and RPBE's are scaled to their own volumes. This missed its check. In 16 scored cases in glasses of metals alone, the main method's mean barrier was on average 48% from the measured activation energy of diffusion (Hahn et al., 1987; Dörner and Mehrer, 1991; Sharma et al., 1994; Faupel et al., 2003; Rigoni et al., 2024), and too low in all, where our mark was 20%. So these single hops' barriers and rates shouldn't be taken for those of long-range diffusion. Changes between guests in one glass were off by a mean of 0.18 eV, or 65% of their measured size, and 8 of the 8 over 0.3 eV had the right sign. Ag's mean barrier in CuZr was 32% over a doubtful measurement that we had set aside beforehand. No solution energy was checked. Sites differ, so in nitrides and carbides a case's mean solution energy has a standard error of about 0.24 eV (34% of its typical size), and its mean barrier one of 0.23 eV (18%). In other hosts those are 0.16 eV (26%) and 0.18 eV (16%)."], "members": [{"member": "amorphous Co₅₀Ta₅₀"}, {"member": "amorphous Cu₅₀Ta₅₀", "note": "In 5 of 6 places it took a host atom's site.", "r²SCAN": 1.4, "PBEsol": 1.39, "RPBE": 1.3}, {"member": "amorphous Ru₅₀Ta₅₀", "note": "In 2 of 6 places it took a host atom's site. Its record has doubts on 1 of 6 places.", "r²SCAN": 1.52, "PBEsol": 1.52, "RPBE": 1.39}]}, {"quantity": "the mean energy at that hop's top, against the guest's element, in eV", "methods_and_checks": ["Plane-wave PAW DFT, on paths that a learned potential proposed, in cells of 100 to 120 atoms that learned potentials quenched. The other methods are single points on them, and PBEsol's and RPBE's are scaled to their own volumes. This missed its check. In 16 scored cases in glasses of metals alone, the main method's mean barrier was on average 48% from the measured activation energy of diffusion (Hahn et al., 1987; Dörner and Mehrer, 1991; Sharma et al., 1994; Faupel et al., 2003; Rigoni et al., 2024), and too low in all, where our mark was 20%. So these single hops' barriers and rates shouldn't be taken for those of long-range diffusion. Changes between guests in one glass were off by a mean of 0.18 eV, or 65% of their measured size, and 8 of the 8 over 0.3 eV had the right sign. Ag's mean barrier in CuZr was 32% over a doubtful measurement that we had set aside beforehand. No solution energy was checked. Sites differ, so in nitrides and carbides a case's mean solution energy has a standard error of about 0.24 eV (34% of its typical size), and its mean barrier one of 0.23 eV (18%). In other hosts those are 0.16 eV (26%) and 0.18 eV (16%)."], "members": [{"member": "amorphous Co₅₀Ta₅₀"}, {"member": "amorphous Cu₅₀Ta₅₀", "note": "In 5 of 6 places it took a host atom's site.", "r²SCAN": 2.21, "PBEsol": 2.24, "RPBE": 2.06}, {"member": "amorphous Ru₅₀Ta₅₀", "note": "In 2 of 6 places it took a host atom's site. Its record has doubts on 1 of 6 places.", "r²SCAN": 2.4, "PBEsol": 2.43, "RPBE": 2.26}]}]}